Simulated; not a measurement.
{"formula": "Ni14ZnAl", "space_group": "Amm2", "property": "plasma frequency and Fermi velocity", "method": {"name": "r²SCAN", "program": "The DFT code and BoltzTraP2 26.3.1", "known_error": "In our tests on 28 metals, its plasma frequencies missed the measured ones by 13% in the median and were mostly too high, most of all in the magnets Fe and FeSn, at 1.7 and 2.6 times the measured."}, "notes": ["BoltzTraP2 interpolated the bands from 3726 irreducible k-points. The sums over the Fermi surface are at 300 K, without spin–orbit coupling. The plasma frequency is Drude's, unscreened. All electrons are taken to have one mean free path λ, which isn't calculated. Correlations that make electrons heavier are left out.", "These are the figures of the magnetic order that is given, and can change much with that order.", "The remaining notes are on the crystal's structure and ground state.", "r²SCAN can give a metal moments that are too large, or that the real one lacks, and can choose the wrong order."], "values": {"plasma_frequency_eV": 4.94, "rms_fermi_velocity_1e5_m_per_s": 3.18, "resistivity_times_mean_free_path_1e-16_ohm_m2": 8.53, "lowest_plasma_frequency_eV": 4.53, "highest_plasma_frequency_eV": 5.32, "resistivity_times_mean_free_path_along_best_axis_1e-16_ohm_m2": 6.57, "resistivity_times_mean_free_path_along_worst_axis_1e-16_ohm_m2": 11.4, "spin_polarisation_of_current_percent": 51}, "structure": {"cell": {"a": 8.103, "b": 4.999, "c": 8.519}, "sites": [["Ni", "2a", 0, 0, 0.0001], ["Ni", "2a", 0, 0, 0.5], ["Ni", "4c", 0.2477, 0, 0.1675], ["Ni", "4c", 0.2486, 0, 0.6679], ["Ni", "4d", 0, 0.2499, 0.7493], ["Ni", "4e", 0.5, 0.2496, 0.087], ["Ni", "8f", 0.2475, 0.2492, 0.9184], ["Zn", "2b", 0.5, 0, 0.3383], ["Al", "2b", 0.5, 0, 0.8381]], "relaxed_in": "r²SCAN", "starting_structure": "a calculated one from the Alexandria database"}, "ground_state": {"method": "r²SCAN", "program": "dft", "energy_above_hull_meV_per_atom": 54, "magnetic_order": "ferromagnetic"}, "notes_on_the_results": {"notes": ["The plasma frequency is 5.32 eV along b, 4.94 along c and 4.53 along a, with a root mean square of 4.94.", "The resistivity times λ is 6.57 × 10⁻¹⁶ Ω m² along b, 8.92 along c and 11.4 along a, with a harmonic mean of 8.53.", "The mean plasma frequency is 4.30 eV for the majority spin and 2.44 eV for the minority spin, which add in squares. In these sums the two spins have 0.17 and 0.83 states per eV and atom, with root-mean-square velocities of 6.76 and 1.72 × 10⁵ m/s. With one relaxation time, the current's spin polarisation is 51%, in favour of the majority spin."]}, "run_times": {"this_property": ["r²SCAN single point with band energies, 31 runs (16 atoms, 1,296 k-points, spin-polarised): from 2.0 min to 8.0 min (both of those: bands at 266 k-points) on 16 vCPUs (Intel Xeon), summing to 1.7 h.", "BoltzTraP2, band interpolation and Boltzmann transport, 4 runs (16 atoms): from 17 s (28 bands, 207 irreducible k-points) to 30 s (28 bands, 1,379 irreducible k-points) on 4 vCPUs (AMD EPYC), summing to 82 s.", "BoltzTraP2, band interpolation and Boltzmann transport (16 atoms, 29 bands, 3,726 irreducible k-points): 81 s on 32 vCPUs (AMD EPYC).", "Together these used 28 vCPU-hours."]}}